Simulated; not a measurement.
{"formula": "C13H19ClGeN2", "space_group": "P-1", "property": "electric field gradients and quadrupole couplings", "method": {"name": "r²SCAN+rVV10", "program": "dft", "known_error": "In our tests on 74 crystals, 83 quadrupole couplings of various elements lay typically 10% from the measured ones, and within 25% four times in five, though small ones can be far off."}, "notes": ["The gradients are for atoms at rest. Vzz is the tensor's principal value of largest size. A coupling is the size of eQVzz/h, for the isotope's tabulated quadrupole moment Q (Stone, IAEA, INDC(NDS)-0833, 2021). A site's number counts its element's sites in the structure's order.", "Our tests had no ²H, and no ¹⁴N in a molecule. Where water or a CH₃, NH₃ or NH₄ group turns, a measured coupling is an average, and can be far smaller.", "The remaining notes are on the crystal's structure and ground state.", "In a crystal of molecules, the gap in r²SCAN+rVV10 was typically 35 to 45% narrower than by G₀W₀ in our tests."], "caution": "Some of these results are doubtful; see the notes after them.", "structure": {"cell": {"a": 7.596, "b": 9.608, "c": 10.705, "alpha": 116.5, "beta": 96.24, "gamma": 104.15}, "sites": [["N", "2i", 0.0502, 0.1047, 0.2554], ["N", "2i", 0.2551, 0.1274, 0.8717], ["H", "2i", 0.0819, 0.4024, 0.2765], ["H", "2i", 0.1201, 0.6842, 0.4715], ["H", "2i", 0.1202, 0.6815, 0.1246], ["H", "2i", 0.1818, 0.4494, 0.6852], ["H", "2i", 0.1695, 0.6415, 0.9566], ["H", "2i", 0.1922, 0.3025, 0.1428], ["H", "2i", 0.2377, 0.3163, 0.4355], ["H", "2i", 0.2319, 0.5354, 0.0433], ["H", "2i", 0.305, 0.1099, 0.4369], ["H", "2i", 0.3322, 0.9353, 0.5242], ["H", "2i", 0.3414, 0.2118, 0.2978], ["H", "2i", 0.3415, 0.3648, 0.8157], ["H", "2i", 0.3766, 0.6024, 0.2925], ["H", "2i", 0.3966, 0.5842, 0.4499], ["H", "2i", 0.3997, 0.9095, 0.1631], ["H", "2i", 0.445, 0.3689, 0.9944], ["H", "2i", 0.4667, 0.8002, 0.2429], ["H", "2i", 0.484, 0.2265, 0.045], ["H", "2i", 0.5074, 0.4822, 0.3161], ["Ge", "2i", 0.1578, 0.9365, 0.8945], ["C", "2i", 0.0363, 0.9886, 0.294], ["C", "2i", 0.0748, 0.7442, 0.4154], ["C", "2i", 0.1041, 0.3323, 0.6755], ["C", "2i", 0.1439, 0.1458, 0.7781], ["C", "2i", 0.1838, 1, 0.394], ["C", "2i", 0.2005, 0.8941, 0.4461], ["C", "2i", 0.2001, 0.2821, 0.7564], ["C", "2i", 0.2068, 0.366, 0.2595], ["C", "2i", 0.2174, 0.2494, 0.318], ["C", "2i", 0.2232, 0.6548, 0.0618], ["C", "2i", 0.3822, 0.5176, 0.3335], ["C", "2i", 0.4128, 0.7898, 0.1388], ["C", "2i", 0.4438, 0.2412, 0.9514], ["Cl", "2i", 0.3081, 0.7678, 0.7328]], "relaxed_in": "r²SCAN+rVV10", "starting_structure": "a measured one from the Crystallography Open Database"}, "values": {"sites": {"N1": {"Vzz_1e21_V_per_m2": 4.54, "asymmetry": 0.68, "isotope": "14N", "quadrupole_coupling_size_MHz": 2.24, "highest_NQR_line_MHz": 2.06}, "N2": {"Vzz_1e21_V_per_m2": 4.82, "asymmetry": 0.64, "isotope": "14N", "quadrupole_coupling_size_MHz": 2.38, "highest_NQR_line_MHz": 2.17}, "H1": {"Vzz_1e21_V_per_m2": 2.69, "asymmetry": 0.02, "isotope": "2H", "quadrupole_coupling_size_MHz": 0.186, "highest_NQR_line_MHz": 0.14}, "H2": {"Vzz_1e21_V_per_m2": 2.81, "asymmetry": 0.08, "isotope": "2H", "quadrupole_coupling_size_MHz": 0.195, "highest_NQR_line_MHz": 0.15}, "H3": {"Vzz_1e21_V_per_m2": 2.83, "asymmetry": 0.02, "isotope": "2H", "quadrupole_coupling_size_MHz": 0.196, "highest_NQR_line_MHz": 0.148}, "H4": {"Vzz_1e21_V_per_m2": 2.71, "asymmetry": 0.07, "isotope": "2H", "quadrupole_coupling_size_MHz": 0.187, "highest_NQR_line_MHz": 0.144}, "H5": {"Vzz_1e21_V_per_m2": 2.78, "asymmetry": 0.02, "isotope": "2H", "quadrupole_coupling_size_MHz": 0.192, "highest_NQR_line_MHz": 0.145}, "H6": {"Vzz_1e21_V_per_m2": 2.7, "asymmetry": 0.03, "isotope": "2H", "quadrupole_coupling_size_MHz": 0.186, "highest_NQR_line_MHz": 0.141}, "H7": {"Vzz_1e21_V_per_m2": 2.62, "asymmetry": 0.05, "isotope": "2H", "quadrupole_coupling_size_MHz": 0.181, "highest_NQR_line_MHz": 0.138}, "H8": {"Vzz_1e21_V_per_m2": 2.8, "asymmetry": 0.03, "isotope": "2H", "quadrupole_coupling_size_MHz": 0.194, "highest_NQR_line_MHz": 0.146}, "H9": {"Vzz_1e21_V_per_m2": 2.86, "asymmetry": 0.11, "isotope": "2H", "quadrupole_coupling_size_MHz": 0.197, "highest_NQR_line_MHz": 0.154}, "H10": {"Vzz_1e21_V_per_m2": 2.79, "asymmetry": 0.06, "isotope": "2H", "quadrupole_coupling_size_MHz": 0.193, "highest_NQR_line_MHz": 0.148}, "H11": {"Vzz_1e21_V_per_m2": 2.55, "asymmetry": 0.05, "isotope": "2H", "quadrupole_coupling_size_MHz": 0.177, "highest_NQR_line_MHz": 0.135}, "H12": {"Vzz_1e21_V_per_m2": 2.89, "asymmetry": 0.1, "isotope": "2H", "quadrupole_coupling_size_MHz": 0.2, "highest_NQR_line_MHz": 0.155}, "H13": {"Vzz_1e21_V_per_m2": 2.84, "asymmetry": 0.02, "isotope": "2H", "quadrupole_coupling_size_MHz": 0.197, "highest_NQR_line_MHz": 0.148}, "H14": {"Vzz_1e21_V_per_m2": 2.74, "asymmetry": 0.03, "isotope": "2H", "quadrupole_coupling_size_MHz": 0.189, "highest_NQR_line_MHz": 0.143}, "H15": {"Vzz_1e21_V_per_m2": 2.71, "asymmetry": 0.03, "isotope": "2H", "quadrupole_coupling_size_MHz": 0.187, "highest_NQR_line_MHz": 0.142}, "H16": {"Vzz_1e21_V_per_m2": 2.67, "asymmetry": 0.05, "isotope": "2H", "quadrupole_coupling_size_MHz": 0.185, "highest_NQR_line_MHz": 0.141}, "H17": {"Vzz_1e21_V_per_m2": 2.74, "asymmetry": 0.02, "isotope": "2H", "quadrupole_coupling_size_MHz": 0.189, "highest_NQR_line_MHz": 0.143}, "H18": {"Vzz_1e21_V_per_m2": 2.58, "asymmetry": 0.07, "isotope": "2H", "quadrupole_coupling_size_MHz": 0.178, "highest_NQR_line_MHz": 0.137}, "H19": {"Vzz_1e21_V_per_m2": 2.77, "asymmetry": 0.02, "isotope": "2H", "quadrupole_coupling_size_MHz": 0.192, "highest_NQR_line_MHz": 0.145}, "Ge": {"Vzz_1e21_V_per_m2": -22.8, "asymmetry": 0.23, "isotope": "73Ge", "quadrupole_coupling_size_MHz": 108, "highest_NQR_line_MHz": 18.0}, "C1": {"Vzz_1e21_V_per_m2": 2.57, "asymmetry": 0.66}, "C2": {"Vzz_1e21_V_per_m2": 2.76, "asymmetry": 0.13}, "C3": {"Vzz_1e21_V_per_m2": 3.67, "asymmetry": 0.12}, "C4": {"Vzz_1e21_V_per_m2": 2.68, "asymmetry": 0.68}, "C5": {"Vzz_1e21_V_per_m2": 2.15, "asymmetry": 0.39}, "C6": {"Vzz_1e21_V_per_m2": 3.57, "asymmetry": 0.13}, "C7": {"Vzz_1e21_V_per_m2": 2.05, "asymmetry": 0.38}, "C8": {"Vzz_1e21_V_per_m2": -0.55, "asymmetry": 0.71}, "C9": {"Vzz_1e21_V_per_m2": 2.76, "asymmetry": 0.16}, "C10": {"Vzz_1e21_V_per_m2": 0.54, "asymmetry": 0.61}, "C11": {"Vzz_1e21_V_per_m2": 0.64, "asymmetry": 0.08}, "C12": {"Vzz_1e21_V_per_m2": -0.72, "asymmetry": 0.97}, "C13": {"Vzz_1e21_V_per_m2": 2.77, "asymmetry": 0.36}, "Cl": {"Vzz_1e21_V_per_m2": 12.9, "asymmetry": 0.18, "Vzz_axis": "towards a neighbouring Ge", "isotope": "35Cl", "quadrupole_coupling_size_MHz": 25.5, "highest_NQR_line_MHz": 12.8}}}, "ground_state": {"method": "r²SCAN+rVV10", "program": "dft", "energy_above_hull_meV_per_atom": 141, "magnetic_order": "none"}, "notes_on_the_results": {"notes": ["By Löwdin's projections, Cl's p orbital along the axis of Vzz holds 1.65 electrons, and the two across it 1.93 each on average. These counts move charge from anions to cations, so they compare only between sites with like neighbours, and to about 0.03 electron. In our tests such counts followed large changes of a gradient, but not always those of about 10%.", "Where the asymmetry is near 1, Vzz's sign and axis say little."]}, "run_times": {"this_property": ["r²SCAN+rVV10 single point with electric field gradients (72 atoms, 72 k-points): 30 s on 16 vCPUs (AMD EPYC).", "r²SCAN+rVV10 single point (72 atoms, 72 k-points): 46 s on 16 vCPUs (AMD EPYC).", "Together these used 20 vCPU-minutes."]}}